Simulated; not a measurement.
{"step": "Al(CH3)3* → Al(CH3)2* + CH3*", "covered_by": "acac*, 2 in the cell, or 1.3 a nm²", "abbreviations": {"acac": "acetylacetonate, C5H7O2"}, "face": "Rh(111)", "about": "Part of a network of reactions for the thermal atomic layer deposition of Rh on itself. The slab was cut from the crystal at rev-vdW-DF2's lattice (a = 3.811 Å), and is 6.6 Å thick, with its lowest 50% of atoms held. In rev-vdW-DF2's tests of this slab with Cl, CO and an adatom, a finer k-mesh than the energies' moved an energy of adsorption by up to 0.01 eV (0.6%), a wider cell (where the site was the same) by 0.04 eV (2.1%), and more held layers by 0.06 eV (3.0%), where the percentages are of those energies' mean size. The clean slab has no moment in rev-vdW-DF2, but r²SCAN+rVV10 has a magnetic state that is 3 meV an atom lower, which isn't used.", "method": "Plane-wave PAW DFT in our DFT code. rev-vdW-DF2 made the structures and vibrations, from starts that learned potentials proposed, and r²SCAN+rVV10, optB88-vdW and RPBE are single points on those structures. optB88-vdW is close kin to rev-vdW-DF2, so their agreement shows little. RPBE has no dispersion, so it binds large fragments too weakly, to the slab and to each other. A star marks what is adsorbed. Energies are electronic, with no zero-point energy unless they say so. PET-MAD ran with D3 dispersion. The slab is Rh100, with its lowest 50 atoms held, in a cell of 1.57 nm² by 25 Å, with a dipole correction. Its k-mesh is 2×2 shifted for structures and 3×3 for energies, which are extrapolated from a Gaussian smearing of 0.2 eV. Each energy had a search for lower electronic states. rev-vdW-DF2's also tested for a magnet, and the other methods have spin only where it found one. In a bond or a structure the slab's atoms are marked (s) and the layer's (l), and z is from the slab's highest atom under the layer alone. Atoms count as bonded within 1.22 times the sum of their covalent radii plus 0.1 Å, and hollows of different stacking aren't told apart. Wavenumbers are with the slab held still, so by the reduced mass the stretch of a bond to one of its atoms is too low, by up to about half where that atom is much the lighter. The layer is held still too, so the stretch of a heavy atom's bond to one of its light atoms can be several times too low. The layer's copies are spectators, and whatever the equation names is added to them. Every structure has that same count, which stay whole on the slab but are arranged anew, and its energy is taken against the layer alone, as its own search arranged it, which needn't be the lowest way. What is added can squeeze the spectators into the rest of a small cell, which can cost more than on a wide face at this coverage. Only a metal atom that is added, bare or in a complex, may bond to spectators, and not if one of its ligands is their like. Any other bond to one counts as another species, and so as another step. Whether such a layer would form, or last at a process's temperature, isn't tested here. Each reactant and product is at its lowest found, in a cell of its own with the whole layer. But Al(CH3)3* was sought by landing the free molecule, so a lower form may lie behind a barrier. A path may pass through such a form, and the values still count from the given one.", "the_layer_alone_in_rev-vdW-DF2": {"copies_by_their_bonds": {"C to 1 Rh (×3); O to 1 Rh; O to 2 Rh": 2}}, "search": "The learned potential PET-MAD began 18 scans and 40 guesses with the bonds half made, tried tops in 64 further arrangements of the spectators, and refined the lowest. DFT tried 3 of its lowest paths, and a lower one may exist. Moves between sites, of the spectators too, are taken to be faster than the step.", "known_errors": ["Against 15 barriers of small molecules on Ru, Rh, Ir and NiAl, derived from measurements (three are those of functionals that match molecular beams, one of them RPBE), the mean absolute error was 0.41 eV (46% of the mean size) in rev-vdW-DF2, 0.50 (55%) in r²SCAN+rVV10, 0.35 (39%) in optB88-vdW and 0.16 (18%) in RPBE. On average rev-vdW-DF2 put the 7 from the gas 0.56 eV (77%) too low, the 5 splittings on the surface 0.29 eV (31%) too low and the 3 recombinations 0.28 eV (22%) too high. In rev-vdW-DF2, 29 differences between them of over 0.2 eV (0.87 on average) were 58% off, and 86% had the right sign. So rev-vdW-DF2 missed our pass mark (0.2 eV and 25%, with differences under 50% off and 85% right in sign). RPBE met it. Trends between faces are barely tested. No measured case had a halogen, a precursor or a large ligand, or was on Mo or a silicide.", "In all 26 whole reactions that were checked against tabulated enthalpies (of metal halides, carbonyls and RuO₄), all four methods put the way from the gaseous precursor to the film too far uphill, by a mean 1.6 to 1.9 eV a molecule (47% to 57% of the mean size). Their spread doesn't show this error, and how it's shared among the steps is unknown.", "That check is of clean faces. Among spectators only two values were checked, water's binding among O on Ru and CO's barrier to burning among O on Rh (with 0.44 of a layer, against the measured 0.5), and the mean absolute error was 0.18 eV (20% of the mean size) in rev-vdW-DF2, 0.33 (37%) in r²SCAN+rVV10, 0.18 (21%) in optB88-vdW and 0.27 (30%) in RPBE. These are too few for a pass.", "A lower arrangement may exist. A fragment that is no step's reactant has seldom had such a start.", "Of 161 random states and tops on covered faces, a search twice as long from another seed found one lower by over 0.1 eV for 29 (18%), by 1.12 eV at most, and only a higher one for 25. It found one for 1 of the 2 that had none.", "In 14 random cases with no spin in the narrower cells, VASP's r²SCAN+rVV10 gave the saddles' heights over their two ends within 0.008 eV of this program's on average (1.0% of their mean size), and 0.04 eV at worst."], "outcome": "The top is a saddle that was converged on DFT's forces, with a negative curvature along its mode. DFT relaxations from its two sides gave the structures before and after it. Those could stop at 0.05 eV/Å, so either may be a shelf and no true minimum.", "top_above_the_reactants_eV": {"covered": {"rev-vdW-DF2": -0.02, "r²SCAN+rVV10": -0.01, "optB88-vdW": -0.03}, "clean": {"rev-vdW-DF2": 0.0, "r²SCAN+rVV10": 0.01, "optB88-vdW": 0.01, "RPBE": 0.02}}, "top_above_the_free_molecule_eV": {"covered": {"rev-vdW-DF2": -2.18, "r²SCAN+rVV10": -2.58, "optB88-vdW": -2.17, "RPBE": -0.72, "range": "1.86 eV, 97% of their mean size (0.41 eV without RPBE)", "signs": "agree"}, "clean": {"rev-vdW-DF2": -2.22, "r²SCAN+rVV10": -2.64, "optB88-vdW": -2.15, "RPBE": -0.84}}, "rise_of_the_top_from_the_clean_face_eV": {"rev-vdW-DF2": 0.04, "r²SCAN+rVV10": 0.06, "optB88-vdW": -0.02, "signs": "too near zero to tell"}, "entrance": "PET-MAD pressed the molecule through the layer onto the slab and lifted it off in several ways, and DFT relaxed only the highest point of the lowest one or two, with the height of its centre held and springs that keep its bonds from stretching far, which can raise it. A point whose layer then moved by over 0.8 Å is passed over, so the easiest way in may be lower. It lay 5.1 Å from the slab, and at -0.17 eV against the free molecule in rev-vdW-DF2. So no clear barrier over the gas was seen, but the potential may hide one further in. The layer moved by up to 0.3 Å in that relaxation, so a point further in may lie higher.", "rates": {"about": "By transition-state theory, at kT/h over the highest in free energy of the top and the two sides, with no tunnelling, diffusion or count of equivalent paths. Where two fragments meet, a constant is per site, and is to be multiplied by both coverages. The adsorbate's atoms vibrate harmonically on a rigid slab, with imaginary modes and those under 50 cm⁻¹ raised to that, which understates the entropy of what is loosely bound. They leave out the layer's own vibrations and the entropy of its arrangements. The products apart have no energy here, so no rise to them is counted.", "°C": [200, 300, 400], "forward": {"rev-vdW-DF2_zero_point_change_to_the_top_eV": -0.02, "rev-vdW-DF2_prefactor_over_the_top_at_300_°C_per_s": "2.8e+12", "log10_rate_constant_per_s": {"rev-vdW-DF2": [12.8, 12.8, 12.7], "r²SCAN+rVV10": [12.7, 12.7, 12.7], "optB88-vdW": [13.0, 12.9, 12.8], "RPBE": [13.0, 13.1, 13.1], "range": [0.3, 0.4, 0.4], "range_without_RPBE": [0.3, 0.2, 0.1]}}, "from_the_gas": {"about": "Of an ideal gas that is trapped at every collision, and then either leaves or takes this step, on 15 sites a nm². It assumes a free way to where the path begins, which may be a ready hole in the layer, so the real chance may be orders of magnitude lower.", "collisions_per_site_and_s_at_10_Pa": [9500.0, 8600.0, 8000.0], "log10_chance_per_collision_if_the_way_in_is_free": {"rev-vdW-DF2": [0.0, 0.0, 0.0], "r²SCAN+rVV10": [0.0, 0.0, 0.0], "optB88-vdW": [0.0, 0.0, 0.0], "RPBE": [-0.2, -0.6, -1.1], "range": [0.2, 0.6, 1.1], "range_without_RPBE": [0.0, 0.0, 0.0]}}}, "in_rev-vdW-DF2": {"apart": {"Al(CH3)3*": "Al to 3 Rh; C to 1 Rh (×2)", "CH3*": "C to 3 Rh"}, "along_the_path": {"before": {"eV_against_the_top_on_the_structures_mesh": 0.0, "parting_Al1–C10_Å": 2.35, "bonded": "Al to 3 Rh; C to 1 Rh (×2)"}, "top": {"eV_against_the_top_on_the_structures_mesh": 0.0, "parting_Al1–C10_Å": 2.54, "bonded": "Al to 3 Rh; C to 1 Rh (×2)"}, "after": {"eV_against_the_top_on_the_structures_mesh": -0.03, "parting_Al1–C10_Å": 2.92, "bonded": "Al to 3 Rh; C to 1 Rh; C to 2 Rh; H to 1 Rh"}}, "at_the_top": {"bonds_to_the_slab_Å": {"Al1–Rh(s)": [2.43, 2.48, 2.5], "C6–Rh(s)": [2.17], "C10–Rh(s)": [2.14]}, "own_bonds_Å": {"Al1–C2": 1.96, "Al1–C6": 2.31, "Al1–C10": 2.54}, "bader_charge_e": 0.81, "bader_charges_e": {"Al1": 2.12, "C2": -0.7, "C6": -0.39, "C10": -0.27}, "work_function_eV": {"the_layer_alone": 4.63, "with_it": 4.37}, "wavenumbers_cm-1": "47i 73 104 115 122 130 147 162 172 190 228 285 403 413 606 626 642 666 672 697 717 1171 1185 1207 1348 1361 1370 1392 1397 1408 2696 2853 2891 2901 2930 2980 2981 3005 3013", "to_the_nearest_spectators_Å": ["H9–H(l) 2.37", "H8–O(l) 3.03"], "structure_Å": "Al1 0.00 0.00 1.81; C2 0.20 -0.74 3.61; H3 1.12 -1.35 3.67; H4 0.25 0.03 4.40; H5 -0.65 -1.40 3.84; C6 -1.82 1.40 2.11; H7 -1.03 1.65 2.86; H8 -2.49 0.64 2.55; H9 -2.38 2.34 2.03; C10 1.86 1.72 1.98; H11 1.04 2.00 2.66; H12 2.42 2.69 1.88; H13 2.55 1.03 2.48; Rh(s) -0.04 -1.37 -0.20; Rh(s) -1.40 1.04 0.02; Rh(s) 1.36 1.04 0.01; H(l) -4.33 3.38 2.89; O(l) -4.21 -1.65 1.56"}}, "notes": ["Some of the clean face's values are from a cell of another width.", "Where a top lies below the reactants or the products, the barrier is only the rise to the higher of those."], "run_times": ["a search for a fragment's layers with the learned potential PET-MAD (226 atoms): 5,466 s on 16 vCPUs (AMD EPYC).", "anneals by molecular dynamics, and relaxations with a learned potential, and not DFT (128 atoms): 128 s on one shared H100.", "relaxations with a learned potential, and not DFT (128 atoms): 2 s on one shared H100.", "rev-vdW-DF2 relaxation of a slab in our DFT code, 4 runs (128 atoms): 183 to 239 s each on 16 vCPUs (AMD EPYC).", "rev-vdW-DF2 single point on a slab in our DFT code, with a search for lower electronic states, 4 runs (128 to 141 atoms): 55 to 1,174 s each on 16 vCPUs (AMD EPYC).", "a search for a fragment's poses with the learned potential PET-MAD (113 atoms): 1,827 s on 16 vCPUs (AMD EPYC).", "a search for a step's saddles with the learned potential PET-MAD, 2 runs (113 to 141 atoms): 1,510 to 1,994 s each on 16 vCPUs (AMD EPYC, Intel Xeon).", "a search for a fragment's poses among spectators with the learned potential PET-MAD (141 atoms): 1,353 s on 16 vCPUs (AMD EPYC).", "rev-vdW-DF2 search for a saddle and its ends in our DFT code, with the learned potential PET-MAD choosing the steps (141 atoms): 1,859 s on 16 vCPUs (AMD EPYC).", "r²SCAN+rVV10 single point on a slab in our DFT code, with a search for lower electronic states, 2 runs (128 to 141 atoms): 434 to 656 s each on 16 vCPUs (AMD EPYC, Intel Xeon).", "optB88-vdW single point on a slab in our DFT code, with a search for lower electronic states, 2 runs (128 to 141 atoms): 114 to 240 s each on 16 vCPUs (AMD EPYC, Intel Xeon).", "RPBE single point on a slab in our DFT code, with a search for lower electronic states, 2 runs (128 to 141 atoms): 96 to 134 s each on 16 vCPUs (AMD EPYC).", "rev-vdW-DF2 force constants of an adsorbate by finite differences in our DFT code, 3 runs (141 atoms): 1,332 to 1,590 s each on 16 vCPUs (AMD EPYC, Intel Xeon)."]}